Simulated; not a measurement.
{"formula": "Fe3Ge", "space_group": "Fm-3m", "property": "surface energy and work function", "of": {"face": "(1 0 0)", "terminations": ["2 Fe, with FeGe at 1.44 Å beneath it as cut", "FeGe, with 2 Fe at 1.44 Å beneath it as cut"]}, "method": {"name": "r²SCAN on a slab", "program": "dft", "known_error": "In our r²SCAN tests on four faces of Fe and Ni, work functions were 0.25 to 1.0 eV too low, and Fe's mean surface energy matched measurement; other magnets' are untested."}, "notes": ["The slab was started in the crystal's magnetic order, and no other was tried at the face.", "The surface stress is rough: in our test on one face of a metal, it went from 0.8 to 1.9 N/m with the mesh and the thickness.", "The moments are sizes, for each element's outermost atoms, however deep those lie. Each is within a sphere whose radius is about 0.4 of its atom's shortest bond, so a change in that bond at the face changes the value by that alone.", "The cut breaks 36.3 Fe–Fe (2.49 to 2.88 Å) and 36.3 Fe–Ge (2.49 to 2.88 Å) bonds per nm², for the two new faces together.", "The slab's two sides differ, so its energy and stress are their means, and any pair of numbers is in the order of the terminations.", "The slab is bare and stoichiometric. A learned potential (PET-OMat) chose its cut and starting positions, from which r²SCAN relaxed it, with its middle held. A reconstruction may have been missed, and no other thickness was tried.", "The remaining notes are on the crystal's structure and ground state.", "A real form can lie above another if it is made at high pressure or temperature. DFT can also misrank two forms, as r²SCAN puts rutile above anatase, and hcp Co above bcc.", "r²SCAN puts the magnetic metals Cr, Fe and Co too low in energy beside many of their compounds, so one that has been made can seem unstable, most of all where that element is among its competing phases.", "r²SCAN can give a metal moments that are too large, or that the real one lacks, and can choose the wrong order."], "structure": {"cell": {"a": 5.753}, "sites": [["Fe", "4a", 0, 0, 0], ["Fe", "8c", 0.25, 0.25, 0.25], ["Ge", "4b", 0.5, 0.5, 0.5]], "relaxed_in": "r²SCAN", "starting_structure": "a calculated one from the Materials Project", "slab": {"atoms": 16, "thickness_A": 11.5, "surface_cell": {"a": 4.07, "b": 4.07, "gamma": 90.0}}}, "values": {"mean_surface_energy_J_per_m2": 1.9, "work_function_eV": [4.09, 4.03], "mean_tensile_surface_stress_averaged_over_directions_N_per_m": 2.6, "outer_atoms_move_out_from_slab_middle_A": [{"Fe": 0.07}, {"Fe": -0.11, "Ge": -0.03}], "moment_within_spheres_of_topmost_atoms_μB": [{"Fe": 3.12}, {"Fe": 2.99}], "their_moment_within_spheres_in_the_crystal_μB": [{"Fe": 2.41}, {"Fe": 2.71}]}, "ground_state": {"method": "r²SCAN", "program": "dft", "energy_above_hull_meV_per_atom": 65, "magnetic_order": "ferromagnetic"}, "notes_on_the_results": {"notes": ["Another cut of this face gives 1.9 J/m².", "The remaining notes are on the crystal's structure and ground state.", "The crystal lies 65 meV per atom above another structure of this formula, one from the Materials Project in space group Pm-3m."]}, "run_times": {"this_property": ["The learned potential PET-OMat, first guess at the structure, which DFT may not use (4 atoms): 7 s on 4 vCPUs (AMD EPYC).", "The learned potential PET-OMat, screening and relaxations of candidate slabs, 3 runs (at most 96 atoms): from 14 s (1 face) to 48 s (7 faces) on 16 vCPUs, summing to 92 s.", "r²SCAN relaxation in a fixed cell, 6 runs (spin-polarised, cell with vacuum): from 82 s (16 atoms, 81 k-points, 4 steps) to 14 min (32 atoms, 54 k-points, 6 steps) on 16 vCPUs, summing to 49 min.", "r²SCAN single point, 8 runs (spin-polarised): from 90 s (16 atoms, 196 k-points, cell with vacuum) to 13 min (32 atoms, 112 k-points, cell with vacuum) on 16 vCPUs, summing to 45 min.", "r²SCAN single point, 3 runs (4 atoms, spin-polarised): from 1.9 min (4,508 k-points) to 7.0 min (4,480 k-points) on 4 vCPUs (AMD EPYC), summing to 11 min.", "Together these used 26 vCPU-hours.", "These runs were for 6 cuts of its faces together."]}}